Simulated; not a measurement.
{"series": "Exchange of hydroxide, oxide or water for C₇H₆O₃, to give Ge(IV) with 1 × salicylate, at a net charge of q", "what_changes": "the net charge q, by protons", "about": "These values are gathered from the members' own records, and the series may have further members that aren't given here. A pair of members is compared in the methods that have both. The methods disagree on it if two put it in opposite orders, each by more than any stated margin, and it's otherwise too close to tell if one is within that margin. Signs are counted likewise. A percentage is null where the mean size is within the margin. Agreement between methods doesn't show that they're right.", "quantities": [{"quantity": "log₁₀ K of exchange, with 12 outer waters", "methods_and_checks": ["Single points in def2-TZVPD and SMD water, with any CCSD(T) in a local approximation (DLPNO) and near its basis limit, on B3LYP-D4's structures and vibrations of the lowest forms that a learned potential proposed, at 25 °C. Any CCSD(T) has ωB97M-V's outer waters. All methods share their arrangements, which scatter by about 6 kJ/mol a solute, so small differences between members may be chance. We found too few measured constants of this sort to check it. As a rough guide, this is the check of our binding constants. Against 553 binding constants that were measured, or follow from measured constants, ωB97M-V's values with 12 outer waters were 2.5 powers of ten off on average (50% of their mean size), with a mean error of +1.8."], "members": [{"member": "q = 0", "note": "[Ge(OH)₄] + C₇H₆O₃ ⇌ [Ge(C₇H₅O₃)(OH)₃(H₂O)].", "ωB97M-V": -1.6, "PBE0-D3(BJ)": -3.7, "r²SCAN-D4": -2.2}, {"member": "q = −1", "note": "[Ge(OH)₅]⁻ + C₇H₆O₃ ⇌ [Ge(C₇H₄O₃)(OH)₃]⁻ + 2 H₂O.", "ωB97M-V": 7.6, "PBE0-D3(BJ)": 7.4, "r²SCAN-D4": 6.8, "CCSD(T)": 8.6}, {"member": "q = −2", "note": "[Ge(OH)₆]²⁻ + C₇H₆O₃ ⇌ [Ge(C₇H₄O₃)(OH)₄]²⁻ + 2 H₂O.", "ωB97M-V": 12.5, "PBE0-D3(BJ)": 12.2, "r²SCAN-D4": 10.9, "CCSD(T)": 13.8}], "agreement": {"margin": 0.5, "all methods": {"on_each_member's_sign": {"agree": 3, "disagree": 0}, "on_each_pair's_order": {"agree": 3, "disagree": 0}}, "PBE0-D3(BJ) against ωB97M-V": {"on_each_member's_sign": {"agree": 3, "disagree": 0}, "on_each_pair's_order": {"agree": 3, "disagree": 0}, "mean_difference": -0.867, "mean_absolute_difference_as_percent_of_the_mean_size": 12.0, "mean_absolute_difference_in_changes_between_members_as_percent_of_their_mean_size": 13.5}, "r²SCAN-D4 against ωB97M-V": {"on_each_member's_sign": {"agree": 3, "disagree": 0}, "on_each_pair's_order": {"agree": 3, "disagree": 0}, "mean_difference": -1.0, "mean_absolute_difference_as_percent_of_the_mean_size": 13.8, "mean_absolute_difference_in_changes_between_members_as_percent_of_their_mean_size": 7.1}, "CCSD(T) against ωB97M-V": {"on_each_member's_sign": {"agree": 2, "disagree": 0}, "on_each_pair's_order": {"agree": 1, "disagree": 0}, "mean_difference": 1.15, "mean_absolute_difference_as_percent_of_the_mean_size": 11.4, "mean_absolute_difference_in_changes_between_members_as_percent_of_their_mean_size": 6.1}}}, {"quantity": "log₁₀ K of exchange, with no outer waters", "methods_and_checks": ["Single points in def2-TZVPD and SMD water, with any CCSD(T) in a local approximation (DLPNO) and near its basis limit, on B3LYP-D4's structures and vibrations of the lowest forms that a learned potential proposed, at 25 °C. Each species' form was chosen by ωB97M-V, allowing for outer waters, and so needn't be its lowest without them, or in another method. We found too few measured constants of this sort to check it. As a rough guide, this is the check of our binding constants. Against 553 binding constants that were measured, or follow from measured constants, ωB97M-V's values with no outer waters were 9.3 powers of ten off on average (185% of their mean size), with a mean error of +9.3."], "members": [{"member": "q = 0", "note": "[Ge(OH)₄] + C₇H₆O₃ ⇌ [Ge(C₇H₅O₃)(OH)₃(H₂O)].", "ωB97M-V": -5.3, "PBE0-D3(BJ)": -5.8, "r²SCAN-D4": -4.6, "LC-ωPBE-D3(BJ)": -6.2}, {"member": "q = −1", "note": "[Ge(OH)₅]⁻ + C₇H₆O₃ ⇌ [Ge(C₇H₄O₃)(OH)₃]⁻ + 2 H₂O.", "ωB97M-V": 6.8, "PBE0-D3(BJ)": 6.5, "r²SCAN-D4": 5.7, "LC-ωPBE-D3(BJ)": 7.5, "CCSD(T)": 7.7}, {"member": "q = −2", "note": "[Ge(OH)₆]²⁻ + C₇H₆O₃ ⇌ [Ge(C₇H₄O₃)(OH)₄]²⁻ + 2 H₂O.", "ωB97M-V": 13.7, "PBE0-D3(BJ)": 13.5, "r²SCAN-D4": 13.0, "LC-ωPBE-D3(BJ)": 14.4, "CCSD(T)": 14.9}], "agreement": {"margin": 0.5, "all methods": {"on_each_member's_sign": {"agree": 3, "disagree": 0}, "on_each_pair's_order": {"agree": 3, "disagree": 0}}, "PBE0-D3(BJ) against ωB97M-V": {"on_each_member's_sign": {"agree": 3, "disagree": 0}, "on_each_pair's_order": {"agree": 3, "disagree": 0}, "mean_difference": -0.333, "mean_absolute_difference_as_percent_of_the_mean_size": 3.9, "mean_absolute_difference_in_changes_between_members_as_percent_of_their_mean_size": 1.6}, "r²SCAN-D4 against ωB97M-V": {"on_each_member's_sign": {"agree": 3, "disagree": 0}, "on_each_pair's_order": {"agree": 3, "disagree": 0}, "mean_difference": -0.367, "mean_absolute_difference_as_percent_of_the_mean_size": 9.7, "mean_absolute_difference_in_changes_between_members_as_percent_of_their_mean_size": 9.5}, "LC-ωPBE-D3(BJ) against ωB97M-V": {"on_each_member's_sign": {"agree": 3, "disagree": 0}, "on_each_pair's_order": {"agree": 3, "disagree": 0}, "mean_difference": 0.167, "mean_absolute_difference_as_percent_of_the_mean_size": 8.9, "mean_absolute_difference_in_changes_between_members_as_percent_of_their_mean_size": 8.4}, "CCSD(T) against ωB97M-V": {"on_each_member's_sign": {"agree": 2, "disagree": 0}, "on_each_pair's_order": {"agree": 1, "disagree": 0}, "mean_difference": 1.05, "mean_absolute_difference_as_percent_of_the_mean_size": 10.2, "mean_absolute_difference_in_changes_between_members_as_percent_of_their_mean_size": 4.3}}}, {"quantity": "the product's shortest bond from the centre to that ligand, in Å", "methods_and_checks": ["B3LYP-D4 in C-PCM water, with no outer waters. Each species' form was chosen by ωB97M-V, allowing for outer waters, and so needn't be its lowest without them, or in another method."], "members": [{"member": "q = 0", "note": "In [Ge(C₇H₅O₃)(OH)₃(H₂O)].", "B3LYP-D4": 1.898}, {"member": "q = −1", "note": "In [Ge(C₇H₄O₃)(OH)₃]⁻.", "B3LYP-D4": 1.838}, {"member": "q = −2", "note": "In [Ge(C₇H₄O₃)(OH)₄]²⁻.", "B3LYP-D4": 1.958}]}]}